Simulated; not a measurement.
{"formula": "Cs2NaPrF6", "space_group": "Fm-3m", "property": "refractive index and optical absorption", "method": {"name": "r²SCAN by independent particles, moved to HSE06's gap, without excitons, local fields, phonons or spin–orbit coupling", "program": "our DFT code", "known_error": "We have no test with 4f electrons held in the core, and in our tests on 54 other crystals with direct gaps over 1.2 eV, it missed the refractive index measured below the gap by 3% on average."}, "notes": ["The 4f electrons of Pr are held in the core, so every transition from or to them is missing, and the real crystal can absorb light below these onsets.", "The onsets rest on HSE06's gap, which is too narrow in such halides, and leave out excitons, which lower a real edge and so take back part of that error. In our tests on five, that gap lay from 1.5 eV under the measured edge of absorption to 0.3 above it.", "The remaining notes are on the crystal's structure and ground state.", "Pr is calculated as trivalent, with its 4f electrons held in the core, so their moment and levels are left out. Its PAW file is pslibrary's, regenerated with an added f projector that was set by agreement with VASP.", "Pr's filled 4f level can really lie above the anions' bands, and narrow the gap greatly.", "The gap in r²SCAN is usually too narrow, unless a real 4f level lies inside it."], "structure": {"cell": {"a": 9.222}, "sites": [["Cs", "8c", 0.25, 0.25, 0.25], ["Na", "4a", 0, 0, 0], ["Pr", "4b", 0.5, 0.5, 0.5], ["F", "24e", 0.2504, 0, 0]], "relaxed_in": "r²SCAN", "starting_structure": "a calculated one from the Materials Project"}, "values": {"refractive_index_at_long_wavelengths": 1.5, "electronic_permittivity": 2.26, "refractive_index_at_589_nm": 1.51, "abbe_number": 81, "onset_of_direct_absorption_at_1_per_μm_eV": 8.92, "onset_above_band_gap_eV": 0.05, "onset_of_direct_absorption_at_10_per_μm_eV": 9.51, "direct_absorption_at_589_nm_per_μm": 0, "efficiency_of_an_ideal_solar_cell_0.5_μm_thick_by_direct_absorption_percent": 0.0}, "ground_state": {"method": "r²SCAN", "program": "our DFT code", "energy_above_hull_meV_per_atom": 23, "magnetic_order_without_4f_moments": "none"}, "notes_on_the_results": {"notes": ["Every transition is moved up by 1.19 eV, which makes the least direct gap 8.92 eV, as in HSE06. The band gap in HSE06 is 8.87 eV, and without phonons nothing is absorbed between the two.", "The transition across r²SCAN's least direct gap, at Γ, is allowed: its Kane energy 2|p|²/m is 5.90 eV, as a mean over polarisations. That is summed over the 6 transitions within about 0.03 eV of the lowest.", "Up to 16 eV, the mean ε₂, smoothed by 0.1 eV, has peaks of 3.4 at 10.0 eV, 2.7 at 11.2 eV, 5.0 at 13.9 eV and 2.9 at 15.6 eV."]}, "run_times": {"this_property": ["Our DFT code, HSE06 single point with band energies (10 atoms, 3×3×3 k-mesh, bands at 4 k-points): 47 s on 16 vCPUs (Intel Xeon).", "Our DFT code, r²SCAN single point with independent-particle optics (10 atoms, 5×5×5 k-mesh, 93 bands, k·p interpolation between the k-points): 37 s on 4 vCPUs (Intel Xeon).", "Our DFT code, r²SCAN single point with independent-particle optics (10 atoms, 5×5×5 k-mesh, 1 k-point for the optics, 36 empty bands): 11 s on 4 vCPUs (Intel Xeon).", "Together these used 16 vCPU-minutes."]}}